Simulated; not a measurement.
{"property": "formation energy and charge levels of a defect in a 2D semiconductor or insulator", "host": "monolayer HfS₂ (1T)", "formula": "HfS2", "defect": "Si on a site of Hf", "symbol": "Si_Hf", "series": ["Atoms on a site of Hf, in monolayer HfS₂, with what is put in changing", "Monolayers with Si on the site of a cation, with the host changing"], "method": "Plane-wave PAW DFT in our DFT code, on a free-standing monolayer that repeats only in its plane, with no symmetry and no vibrations. r²SCAN+rVV10 made 71 rough relaxations in a cell of 36 sites at one k-point, from different sites, remade bonds, random moves and net spins, and from the lowest neutral shapes among 120 relaxations in the learned potential PET-MAD and in another. r²SCAN+rVV10 relaxed the lowest few at each charge in the main cell of 108 sites at Γ, and HSE06, which has no dispersion here, relaxed the lowest few of those, and each charge's shape at the next. r²SCAN+rVV10 also tried HSE06's lowest. rev-vdW-DF2 relaxed only r²SCAN+rVV10's lowest, or failing that HSE06's. Each of these three functionals has its own lattice, which is held. Forces were brought under 0.025 eV/Å. The charges from −2 to +2 were tried. The screened hybrid is a single point on HSE06's structure. It is r²SCAN with a share of exact exchange that follows the sheet's calculated screening, from 10% at short range to 100% at long range. Spin–orbit coupling is only in the values that name it, which are single points with any moment along the normal. Each listed charge's lowest state in the main cell was tested by our DFT code's search for lower electronic states. A charged cell is corrected to a lone defect by our own form of the dielectric-slab correction (after Komsa and others, Phys. Rev. X 4, 031044), with r²SCAN+rVV10's static polarisabilities and the far atoms' potentials.", "lab_check_and_known_error": "This kind missed its lab check for levels, sites and ionisation energies, and passed it for the type of doping. The levels were measured by tunnelling in Mo and W dichalcogenides on substrates, while these sheets are free, and are themselves uncertain by 0.1 to 0.35 eV. With spin–orbit shifts added, HSE06's one-electron levels missed 21 measured depths by 0.30 eV on average (14% of the gap, against a mark of 10%), mostly by being shallower, and ordered 87% of clearly different pairs rightly. Its charge transition levels missed 12 by 0.29 eV (15%), the screened hybrid's by 0.27 (14%), and both ordered only 55% rightly. HSE06 had the measured type of doping in 24 of 26 cases, and the site, shape or spin in 10 of 14, some of them measured on thicker crystals, and two hosts' ionisation energies missed by 3% on average. Before doubtful measurements were set aside those were 25 of 29, 10 of 15 and, for three hosts, 6%. No formation energy was checked against a measurement. In r²SCAN+rVV10, and mostly in Mo and W dichalcogenides, a cell about twice as large moved formation energies and levels by 0.02 eV on average (under 1% of the mean energy or gap), though a shallow carrier's can move by 0.2. In that functional VASP repeated 49 formation energies to 0.02 eV on average (0.7% of their mean size), and 99 levels to under 0.01 eV (0.3% of the gap). In 59 cases from across this kind, a search with three times the starts found an HSE06 state that was over 0.1 eV lower (4% of a typical gap) at 10 of 195 charges, by up to 0.85 eV, though at none in a Mo or W dichalcogenide.", "definitions": "A defect counts as named while its guests stay near their sites and no other atom leaves its own by most of a bond. Other defects of the same atoms, such as swaps, weren't searched in full. Charge transition levels are thermodynamic, between the lowest shapes and spins found at each charge, and include the weakly screened energy of charging a sheet in vacuum. Of the band gaps, only the screened hybrid's and G₀W₀'s have that energy too, so a level just beyond another method's edge (a negative depth) can be inside a free sheet's gap. The screened hybrid's depths can be a few tenths of an eV too large, as its gap is mostly wider than G₀W₀'s and lacks spin–orbit coupling. A substrate or a dielectric would narrow the gap, and make donors and acceptors shallower. A carrier spreads over the cell if its mean weight on the outer half of the atoms is over 60% of that on all. A charge that is only such a carrier isn't counted, and a method that doesn't hold a charge has no value for its levels. A defect that is positive at mid-gap acts as a donor, and one that is negative as an acceptor, while a neutral one may still be a deep trap. There two charges are given where a level lies within 0.1 eV, and a neutral defect's spread carrier counts as given up. The screening length is 2π times the in-plane polarisability. One-electron levels are Kohn–Sham eigenvalues above that method's valence band, aligned by the far atoms with no charge correction. They're among the ten bands on either side of the last filled one, less those that spread over the cell. Without spin or spin–orbit coupling each holds two electrons. HSE06's solid reservoirs have r²SCAN+rVV10's cells, which are scaled to its own minimum unless they hold layers, chains or molecules. In a limit that is rich in one of the host's elements, the monolayer sets the other's, and no further compound is considered. A method in which the monolayer is unstable against its elements has no such limits. Heights count from the bent sheet, and nearest atoms are in Å from the defect's middle, with z along the normal. Moments are Hirshfeld's. A small v is a vacancy.", "notes": ["Si_Hf(+1) is counted, in r²SCAN+rVV10 and the runs that start from it, with another shape. There: One Si lies 0.30 Å along the normal and 0.38 Å sideways from a site of Hf, with 5 S at 2.17, 2.23 (×2), 2.31 and 2.35 Å and 1 Hf at 3.33 Å. From it, that site's other neighbours are 1 S at 3.28 Å. Around a taken site of Hf, S–S has closed from 3.56 to 2.86 Å. The sheet bends by 0.3 Å across the cell."], "host_values": {"lattice_constants_Å": {"HSE06": [3.649], "r²SCAN+rVV10": [3.633], "rev-vdW-DF2": [3.629]}, "bonds_in_HSE06_Å": {"Hf–S": [2.55]}, "band_gap_eV": {"HSE06": 2.18, "screened hybrid": 3.05, "r²SCAN+rVV10": 1.63, "rev-vdW-DF2": 1.22, "r²SCAN+rVV10 with spin–orbit coupling": 1.56, "G₀W₀ from r²SCAN, on HSE06's structure": 3.04}, "valence_band_from_the_vacuum_eV": {"HSE06": -7.06, "screened hybrid": -7.5, "r²SCAN+rVV10": -6.71, "rev-vdW-DF2": -6.52, "r²SCAN+rVV10 with spin–orbit coupling": -6.64}, "static_screening_length_in_r²SCAN+rVV10_Å": 101.8, "carriers_trapped_by_the_perfect_sheet": {"about": "In the same cells and methods, the sheet with no defect was searched for a pair of holes or of electrons that traps itself, from joined atoms and broken bonds, and in HSE06 for a single carrier, from a few distortions. A positive depth means that they are lower trapped than in the band, and a negative one that the state is metastable. No barrier to trapping was calculated, and none of this was checked against a measurement.", "states": [{"carriers": "two holes", "structure_in_HSE06": "Of the host's atoms, these have drawn together: S–S from 3.65 to 2.09 Å. Of the host's atoms, these have drawn apart: Hf–S from 2.55 to 3.66 Å (×2). The sheet bends by 0.2 Å across the cell.", "transition": "(+2/0)", "above_the_valence_band_eV": {"HSE06": -0.27, "screened hybrid": 0.06, "r²SCAN+rVV10": -0.7}}]}, "formation_energy_eV_per_formula_unit": {"HSE06": -5.32, "r²SCAN+rVV10": -5.21, "rev-vdW-DF2": -4.72}}, "formation_energy_when_neutral_eV": {"from diamond-structure Si and hcp Hf": {"HSE06": 4.33, "r²SCAN+rVV10": 4.32, "rev-vdW-DF2": 3.94}, "on the two limits": "They are lower bounds, since a guest's own compounds with the host's elements may form first, which can raise them by several eV.", "Hf-rich, with Si from diamond-structure Si": {"HSE06": 4.33, "r²SCAN+rVV10": 4.32, "rev-vdW-DF2": 3.94}, "S-rich, with Si from diamond-structure Si": {"HSE06": -0.98, "r²SCAN+rVV10": -0.89, "rev-vdW-DF2": -0.78}}, "charge_with_the_Fermi_level_at_mid_gap": {"HSE06": "0", "screened hybrid": "0", "r²SCAN+rVV10": "0", "rev-vdW-DF2": "0"}, "charges_stable_within_the_gap": {"HSE06": [2, 0, -1], "screened hybrid": [2, 0, -1, -2]}, "charge_transition_levels": [{"transition": "(+2/+1)", "caution": "Some of these results are doubtful; see the notes after them.", "from_the_vacuum_eV": {"HSE06": -6.55, "screened hybrid": -6.7, "r²SCAN+rVV10": -6.68, "r²SCAN+rVV10 with spin–orbit coupling": -6.68}, "above_the_valence_band_eV": {"HSE06": 0.51, "screened hybrid": 0.8, "r²SCAN+rVV10": 0.03, "r²SCAN+rVV10 with spin–orbit coupling": -0.04}, "below_the_conduction_band_eV": {"HSE06": 1.67, "screened hybrid": 2.26, "r²SCAN+rVV10": 1.6, "r²SCAN+rVV10 with spin–orbit coupling": 1.61}, "notes_on_the_results": {"caution": ["At the charge +1, r²SCAN+rVV10 has another shape or spin than HSE06, and rev-vdW-DF2 starts from that. At the charge +1 the carrier is lower when spread over the cell in r²SCAN+rVV10, where a higher state that holds it is counted. In HSE06 the charge +1 is never the lowest (negative U)."]}}, {"transition": "(+1/0)", "caution": "Some of these results are doubtful; see the notes after them.", "from_the_vacuum_eV": {"HSE06": -7.09, "screened hybrid": -7.1, "r²SCAN+rVV10": -7.15, "r²SCAN+rVV10 with spin–orbit coupling": -7.15}, "above_the_valence_band_eV": {"HSE06": -0.03, "screened hybrid": 0.39, "r²SCAN+rVV10": -0.44, "r²SCAN+rVV10 with spin–orbit coupling": -0.51}, "below_the_conduction_band_eV": {"HSE06": 2.22, "screened hybrid": 2.66, "r²SCAN+rVV10": 2.07, "r²SCAN+rVV10 with spin–orbit coupling": 2.07}, "notes_on_the_results": {"caution": ["At the charge +1, r²SCAN+rVV10 has another shape or spin than HSE06, and rev-vdW-DF2 starts from that. At the charge +1 the carrier is lower when spread over the cell in r²SCAN+rVV10, where a higher state that holds it is counted. In HSE06 the charge +1 is never the lowest (negative U)."]}}, {"transition": "(0/-1)", "from_the_vacuum_eV": {"HSE06": -5.08, "screened hybrid": -5.1, "r²SCAN+rVV10": -5.19, "rev-vdW-DF2": -5.37, "r²SCAN+rVV10 with spin–orbit coupling": -5.18}, "above_the_valence_band_eV": {"HSE06": 1.98, "screened hybrid": 2.39, "r²SCAN+rVV10": 1.52, "rev-vdW-DF2": 1.15, "r²SCAN+rVV10 with spin–orbit coupling": 1.46}, "below_the_conduction_band_eV": {"HSE06": 0.2, "screened hybrid": 0.66, "r²SCAN+rVV10": 0.1, "rev-vdW-DF2": 0.07, "r²SCAN+rVV10 with spin–orbit coupling": 0.1}}, {"transition": "(-1/-2)", "from_the_vacuum_eV": {"HSE06": -4.65, "screened hybrid": -4.67, "r²SCAN+rVV10": -4.74, "rev-vdW-DF2": -4.95, "r²SCAN+rVV10 with spin–orbit coupling": -4.73}, "above_the_valence_band_eV": {"HSE06": 2.4, "screened hybrid": 2.83, "r²SCAN+rVV10": 1.97, "rev-vdW-DF2": 1.57, "r²SCAN+rVV10 with spin–orbit coupling": 1.91}, "below_the_conduction_band_eV": {"HSE06": -0.22, "screened hybrid": 0.22, "r²SCAN+rVV10": -0.35, "rev-vdW-DF2": -0.35, "r²SCAN+rVV10 with spin–orbit coupling": -0.34}}, {"transition": "(+2/0)", "from_the_vacuum_eV": {"HSE06": -6.82, "screened hybrid": -6.9, "r²SCAN+rVV10": -6.91, "rev-vdW-DF2": -6.88, "r²SCAN+rVV10 with spin–orbit coupling": -6.92}, "above_the_valence_band_eV": {"HSE06": 0.24, "screened hybrid": 0.6, "r²SCAN+rVV10": -0.21, "rev-vdW-DF2": -0.36, "r²SCAN+rVV10 with spin–orbit coupling": -0.27}, "below_the_conduction_band_eV": {"HSE06": 1.94, "screened hybrid": 2.46, "r²SCAN+rVV10": 1.83, "rev-vdW-DF2": 1.58, "r²SCAN+rVV10 with spin–orbit coupling": 1.84}}], "agreement_of_the_methods": "HSE06, r²SCAN+rVV10 and rev-vdW-DF2 agree on the sign of the formation energy from the elements, and span 0.39 eV, or 9% of the largest. HSE06, screened hybrid, r²SCAN+rVV10 and rev-vdW-DF2 agree on its charge at mid-gap. From the vacuum, the 3 functionals' (+2/+1) levels span 0.15 eV, or 7% of HSE06's gap. From the vacuum, the 3 functionals' (+1/0) levels span 0.06 eV, or 3% of HSE06's gap. From the vacuum, the 4 functionals' (0/-1) levels span 0.29 eV, or 13% of HSE06's gap. From the vacuum, the 4 functionals' (-1/-2) levels span 0.30 eV, or 14% of HSE06's gap. From the vacuum, the 4 functionals' (+2/0) levels span 0.09 eV, or 4% of HSE06's gap.", "states": [{"charge": 2, "method": "HSE06", "net_spin_μB": 0, "structure": "One S lies 1.17 Å inwards and 0.72 Å sideways from a site of S, with 1 S at 2.09 Å, 1 Si at 2.20 Å and 2 Hf at 2.71 and 2.93 Å. One Si lies 0.61 Å along the normal and 0.72 Å sideways from a site of Hf, with 4 S at 2.09, 2.12 (×2) and 2.20 Å and 2 Hf at 3.22 Å. From it, that site's other neighbours are 2 S at 3.13 and 3.91 Å. Those two sites are 2.55 Å apart. The sheet bends by 0.4 Å across the cell.", "Bader_charges_e": ["S -0.81", "Si +2.68"], "one_electron_levels_in_the_gap_eV": {"HSE06": [], "r²SCAN+rVV10 with spin–orbit coupling": []}, "charge_correction_eV": 1.89, "nearest_atoms": ["S -0.15 -0.49 -0.09", "Si 0.07 1.66 -0.54", "S 1.96 1.94 -1.40", "S -1.59 -0.17 1.40", "S -1.69 2.06 -1.63", "S 0.03 2.83 1.23", "Hf -1.99 -2.45 0.23", "Hf 2.07 -2.17 0.83", "Hf 1.98 4.19 0.01", "Hf -1.81 4.23 -0.09", "S 2.29 -0.15 2.14", "S -0.07 -3.27 1.70", "S 1.89 -4.10 -1.00", "S 3.52 -1.17 -0.96", "S -3.47 -1.25 -1.41", "S 0.11 5.16 -1.46", "S -1.70 -4.33 -1.29", "Hf 3.75 0.87 0.52", "Hf -3.66 0.93 -0.12"], "next_states_found": [{"higher_by_eV": {"HSE06": 0.04}, "net_spin_μB": 0, "structure": "One S lies 1.42 Å along the normal and 0.71 Å sideways from a site of Hf, with 1 S at 2.08 Å and 1 Si at 2.14 Å. From it, that site's other neighbours are 4 S at 3.20, 3.37, 3.52 and 3.61 Å. One Si lies 0.68 Å along the normal and 0.15 Å sideways from a site of Hf, with 4 S at 2.12 (×2) and 2.14 (×2) Å. A site of S is empty, and around it Hf–Hf is 4.16 Å, against 3.65 Å in the perfect sheet. Those two sites are 2.55 Å apart. The sheet bends by 0.3 Å across the cell."}]}, {"charge": 1, "method": "HSE06", "net_spin_μB": 1, "structure": "One Si lies 0.64 Å along the normal and 0.48 Å sideways from a site of Hf, with 4 S at 2.13 (×2), 2.15 and 2.17 Å and 2 Hf at 3.34 Å. From it, that site's other neighbours are 2 S at 3.25 and 3.56 Å. Around a taken site of Hf, S–S has closed from 3.56 to 3.03 Å. The sheet bends by 0.3 Å across the cell.", "largest_moments_μB": ["S 0.59", "S 0.24"], "Bader_charges_e": ["Si +2.66"], "one_electron_levels_in_the_gap_eV": {"HSE06": ["1.01: down, empty, 87% on S, 11% on Hf"], "r²SCAN+rVV10 with spin–orbit coupling": ["0.25: empty", "1.45 (×2): empty"]}, "charge_correction_eV": 0.47, "nearest_atoms": ["Si 0.00 0.00 -0.53", "S -0.05 -2.16 -0.70", "S 1.85 0.52 -1.43", "S -0.04 1.27 1.21", "S -1.78 0.57 -1.57", "S -1.98 -1.54 1.55", "S 2.10 -1.54 1.90", "Hf 1.87 2.72 0.02", "Hf -1.88 2.73 -0.04", "Hf 1.91 -3.54 0.56", "Hf 3.66 -0.55 0.35", "Hf -3.72 -0.53 -0.05", "Hf -1.96 -3.70 0.26", "S 0.02 3.71 -1.42"], "next_states_found": [{"higher_by_eV": {"HSE06": 0.08}, "net_spin_μB": 1, "structure": "One Si lies 0.31 Å along the normal and 0.40 Å sideways from a site of Hf, with 5 S at 2.17, 2.20, 2.22, 2.30 and 2.35 Å and 1 Hf at 3.33 Å. From it, that site's other neighbours are 1 S at 3.33 Å. Around a taken site of Hf, S–S has closed from 3.56 to 2.78 Å. The sheet bends by 0.3 Å across the cell."}]}, {"charge": 0, "method": "HSE06", "net_spin_μB": 0, "structure": "One Si lies on a site of Hf, with 6 S at 2.34 Å.", "Bader_charges_e": ["Si +2.48"], "one_electron_levels_in_the_gap_eV": {"HSE06": ["1.94: empty, 50% on Hf, 42% on S, 8% on Si"], "r²SCAN+rVV10 with spin–orbit coupling": ["1.32 (×2): empty"]}, "nearest_atoms": ["Si 0.00 0.00 -0.01", "S 0.00 1.92 1.33", "S 1.66 -0.96 1.34", "S -1.66 -0.95 1.34", "S 0.00 -1.92 -1.35", "S 1.66 0.96 -1.35", "S -1.66 0.96 -1.35", "Hf -1.81 3.13 -0.02", "Hf 1.81 -3.13 0.00", "Hf 3.62 0.00 0.00", "Hf -1.81 -3.13 0.00", "Hf 1.81 3.13 -0.01", "Hf -3.62 0.00 -0.01"], "next_states_found": [{"higher_by_eV": {"HSE06": 0.02}, "net_spin_μB": 0, "structure": "One Si lies 0.67 Å along the normal and 0.35 Å sideways from a site of Hf, with 4 S at 2.15 (×2) and 2.18 (×2) Å and 2 Hf at 3.42 Å. From it, that site's other neighbours are 2 S at 3.44 Å. The sheet bends by 0.3 Å across the cell."}, {"higher_by_eV": {"HSE06": 0.08}, "net_spin_μB": 0, "structure": "One Si lies 0.24 Å along the normal and 0.26 Å sideways from a site of Hf, with 5 S at 2.20, 2.29 (×2) and 2.30 (×2) Å. From it, that site's other neighbours are 1 S at 3.11 Å. Around a taken site of Hf, S–S has closed from 3.65 to 3.19 Å. The sheet bends by 0.2 Å across the cell."}]}, {"charge": -1, "method": "HSE06", "net_spin_μB": 1, "structure": "One Si lies on a site of Hf, with 6 S at 2.37 Å.", "largest_moments_μB": ["Si 0.12", "Hf 0.07", "Hf 0.07", "Hf 0.07", "Hf 0.07", "Hf 0.07", "Hf 0.06"], "Bader_charges_e": ["Si +2.16"], "one_electron_levels_in_the_gap_eV": {"HSE06": ["1.62: up, filled, 45% on Hf, 43% on S, 11% on Si", "1.98: down, empty, 49% on Hf, 42% on S, 9% on Si"], "r²SCAN+rVV10 with spin–orbit coupling": ["1.21: filled", "1.37: empty"]}, "charge_correction_eV": 0.47, "nearest_atoms": ["Si 0.00 0.00 0.01", "S -1.69 0.98 -1.33", "S 1.69 0.98 -1.33", "S 0.00 -1.95 -1.34", "S 1.69 -0.98 1.35", "S -1.69 -0.98 1.35", "S 0.00 1.96 1.35", "Hf -1.80 3.12 0.01", "Hf 1.80 -3.12 0.01", "Hf 3.60 0.00 0.01", "Hf 1.80 3.12 0.01", "Hf -1.80 -3.12 0.01", "Hf -3.60 0.00 0.01"]}, {"charge": -2, "method": "HSE06", "net_spin_μB": 0, "structure": "One Si lies on a site of Hf, with 6 S at 2.43 Å.", "Bader_charges_e": ["Si +1.68"], "one_electron_levels_in_the_gap_eV": {"HSE06": ["1.62: filled, 44% on S, 43% on Hf, 14% on Si"], "r²SCAN+rVV10 with spin–orbit coupling": ["1.28 (×2): filled"]}, "charge_correction_eV": 1.88, "nearest_atoms": ["Si 0.00 0.00 0.00", "S 1.75 1.01 -1.34", "S 0.00 -2.02 -1.34", "S -1.75 1.01 -1.34", "S 0.00 2.02 1.35", "S 1.75 -1.01 1.35", "S -1.75 -1.01 1.35", "Hf 1.80 -3.11 0.00", "Hf -1.80 3.11 0.00", "Hf 3.59 0.00 0.00", "Hf 1.80 3.11 0.00", "Hf -1.80 -3.11 0.00", "Hf -3.59 0.00 0.00"]}], "lowest_neutral_shapes_of_the_search": [{"method": "r²SCAN+rVV10, roughly, in the small cell", "above_the_lowest_eV": 0.0, "net_spin_μB": 0, "structure": "One Si lies on a site of Hf, with 6 S at 2.35 (×5) and 2.37 Å."}, {"method": "r²SCAN+rVV10, roughly, in the small cell", "above_the_lowest_eV": 0.05, "net_spin_μB": 0, "structure": "One Si lies 0.70 Å along the normal and 0.37 Å sideways from a site of Hf, with 4 S at 2.15 (×2) and 2.19 (×2) Å and 2 Hf at 3.41 Å. From it, that site's other neighbours are 2 S at 3.41 Å."}, {"method": "r²SCAN+rVV10, roughly, in the small cell", "above_the_lowest_eV": 0.08, "net_spin_μB": 0, "structure": "One Si lies 0.24 Å along the normal and 0.25 Å sideways from a site of Hf, with 5 S at 2.21, 2.29 (×2) and 2.33 (×2) Å. From it, that site's other neighbours are 1 S at 3.07 Å."}], "run_times": ["r²SCAN+rVV10 single point in our DFT code (36 atoms): 14 s on 4 vCPUs (AMD EPYC).", "r²SCAN+rVV10 rough relaxations of the search, up to eight in turn, in our DFT code, 14 runs (36 atoms): 27 to 1,257 s each on 4 vCPUs (AMD EPYC, Intel Xeon).", "relaxations with a learned potential, and not DFT (36 atoms): 14 s on one shared H100.", "relaxations with the learned potential PET-MAD, and not DFT (36 atoms): 106 s on 16 vCPUs (AMD EPYC).", "r²SCAN+rVV10 single point in our DFT code, 7 runs (108 atoms): 43 to 141 s each on 16 vCPUs (AMD EPYC, AMD EPYC 9755, Intel Xeon).", "r²SCAN+rVV10 relaxation in our DFT code, 12 runs (108 atoms): 55 to 740 s each on 16 vCPUs (AMD EPYC, Intel Xeon).", "HSE06 single point in our DFT code (108 atoms): 17 s on one H200.", "HSE06 relaxation in our DFT code, 14 runs (108 atoms): 13 to 34 s each on one H100.", "HSE06 search for a lower electronic state in our DFT code, 8 runs (108 atoms): 34 to 63 s each on one H100.", "r²SCAN+rVV10 search for a lower electronic state in our DFT code, 7 runs (108 atoms): 242 to 415 s each on 16 vCPUs (AMD EPYC 9755, Intel Xeon).", "screened hybrid single point in our DFT code (108 atoms): 38 s on one H200.", "screened hybrid single point with a search for a lower electronic state in our DFT code, 5 runs (108 atoms): 41 to 101 s each on one H100.", "rev-vdW-DF2 single point in our DFT code (108 atoms): 30 s on 16 vCPUs (AMD EPYC).", "rev-vdW-DF2 relaxation with a search for a lower electronic state in our DFT code, 5 runs (108 atoms): 65 to 547 s each on 16 vCPUs (AMD EPYC, Intel Xeon).", "r²SCAN+rVV10 spin–orbit single point in our DFT code (108 atoms): 22 s on one H100.", "r²SCAN+rVV10 spin–orbit single point with a search for a lower electronic state in our DFT code, 5 runs (108 atoms): 20 to 36 s each on one H100."]}